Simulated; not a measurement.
{"fragment": "NH3", "formula": "H3N", "covered_by": "AlCl*, 6 in the cell, or 6.6 a nm²", "face": "CoAl(110)", "about": "Part of a network of reactions for the thermal atomic layer deposition of CoAl on itself. The slab was cut from the crystal at rev-vdW-DF2's lattice (a = 2.839 Å), and is 6.2 Å thick, with its lowest 50% of atoms held and Al and Co outermost. It's the face that NiAl and RhAl have lowest in rev-vdW-DF2, and its surface energy is 5% above that of CoAl's own lowest, (210), at the middle of the film's range of chemical potentials. In rev-vdW-DF2's tests of this slab with Cl, CO and an adatom, a finer k-mesh than the energies' moved an energy of adsorption by up to 0.02 eV (0.8%), a wider cell (where the site was the same) by 0.006 eV (0.3%), and more held layers by 0.04 eV (1.9%), where the percentages are of those energies' mean size. The clean slab has no moment in rev-vdW-DF2, but r²SCAN+rVV10 has a magnetic state that is 41 meV an atom lower, which isn't used.", "method": "Plane-wave PAW DFT in our DFT code. rev-vdW-DF2 made the structures and vibrations, from starts that learned potentials proposed, and r²SCAN+rVV10, optB88-vdW and RPBE are single points on those structures. optB88-vdW is close kin to rev-vdW-DF2, so their agreement shows little. RPBE has no dispersion, so it binds large fragments too weakly, to the slab and to each other. A star marks what is adsorbed. Energies are electronic, with no zero-point energy unless they say so. PET-MAD ran with D3 dispersion. The slab is Al32Co32, with its lowest 32 atoms held, in a cell of 0.91 nm² by 22.5 Å, with a dipole correction. Its k-mesh is 2×2 shifted for structures and 3×3 shifted for energies, which are extrapolated from a Gaussian smearing of 0.2 eV. Each energy had a search for lower electronic states. rev-vdW-DF2's also tested for a magnet, and the other methods have spin only where it found one. In a bond or a structure the slab's atoms are marked (s) and the layer's (l), and z is from the slab's highest atom under the layer alone. Atoms count as bonded within 1.22 times the sum of their covalent radii plus 0.1 Å, and hollows of different stacking aren't told apart. Wavenumbers are with the slab held still, so by the reduced mass the stretch of a bond to one of its atoms is too low, by up to about half where that atom is much the lighter. The layer is held still too, so the stretch of a heavy atom's bond to one of its light atoms can be several times too low. The layer's copies are spectators, and whatever the equation names is added to them. Every structure has that same count, which stay whole on the slab but are arranged anew, and its energy is taken against the layer alone, as its own search arranged it, which needn't be the lowest way. What is added can squeeze the spectators into the rest of a small cell, which can cost more than on a wide face at this coverage. Only a metal atom that is added, bare or in a complex, may bond to spectators, and not if one of its ligands is their like. Any other bond to one counts as another species, and so as another step. Whether such a layer would form, or last at a process's temperature, isn't tested here.", "the_layer_alone_in_rev-vdW-DF2": {"copies_by_their_bonds": {"Al to 2 Al and 2 Co": 6}, "contacts_of_bonding_length_between_copies": {"Al–Cl": 6, "Al–Al": 4}}, "known_errors": ["Against 9 binding energies of H, O and small molecules on Ru, Rh and Ir, derived from measurements, the mean absolute error was 0.33 eV (29% of the mean size) in rev-vdW-DF2, 0.49 (43%) in r²SCAN+rVV10, 0.33 (29%) in optB88-vdW and 0.29 (25%) in RPBE. In rev-vdW-DF2, all of them were too strong. RPBE's error is mostly that of NH₃ and two alkanes, which it binds too weakly or not at all. In rev-vdW-DF2, 7 differences between them of over 0.2 eV (0.61 on average) were 25% off, and 100% had the right sign. So rev-vdW-DF2 missed our pass mark (0.2 eV and 25%, with differences under 50% off and 85% right in sign). Trends between faces are barely tested. No measured case had a halogen, a precursor or a large ligand, or was on Mo or a compound.", "That check is of clean faces. Among spectators only two values were checked, water's binding among O on Ru and CO's barrier to burning among O on Rh (with 0.44 of a layer, against the measured 0.5), and the mean absolute error was 0.18 eV (20% of the mean size) in rev-vdW-DF2, 0.33 (37%) in r²SCAN+rVV10, 0.18 (21%) in optB88-vdW and 0.27 (30%) in RPBE. These are too few for a pass.", "A lower arrangement may exist. A fragment that is no step's reactant has seldom had such a start.", "Of 161 random states and tops on covered faces, a search twice as long from another seed found one lower by over 0.1 eV for 29 (18%), by 1.12 eV at most, and only a higher one for 25. It found one for 1 of the 2 that had none.", "In 14 random cases with no spin in the narrower cells, VASP's r²SCAN+rVV10 gave the saddles' heights over their two ends within 0.008 eV of this program's on average (1.0% of their mean size), and 0.04 eV at worst."], "search": "The learned potential PET-MAD relaxed 72 starts, and then 32 changes to the lowest. Some were set aside, as it bonded to a spectator (12 starts); a spectator broke up (5 starts); a spectator rose out of contact with the slab (3 starts). Another learned potential relaxed the lowest again. DFT relaxed 3 of the proposed structures.", "reaction": "NH3(g) → NH3*", "its_energy_eV": {"covered": {"rev-vdW-DF2": -0.85, "r²SCAN+rVV10": -0.99, "optB88-vdW": -0.86, "RPBE": -0.25, "range": "0.74 eV, 100% of their mean size (0.14 eV without RPBE)", "signs": "agree"}, "clean": {"rev-vdW-DF2": -0.95, "r²SCAN+rVV10": -1.13, "optB88-vdW": -0.92, "RPBE": -0.49}}, "rise_from_the_clean_face_eV": {"rev-vdW-DF2": 0.09, "r²SCAN+rVV10": 0.14, "optB88-vdW": 0.06, "RPBE": 0.24, "range": "0.18 eV, 136% of their mean size (0.08 eV without RPBE)", "signs": "agree"}, "in_rev-vdW-DF2": {"bonded": "N to 1 Co", "bonded_on_the_clean_face": "N to 1 Co", "bonds_to_the_slab_Å": {"N1–Co(s)": [2.06]}, "own_bonds_Å": {"N1–H2": 1.03, "N1–H3": 1.02, "N1–H4": 1.03}, "bader_charge_e": 0.11, "bader_charges_e": {"N1": -1.02, "H2": 0.37, "H3": 0.37, "H4": 0.38}, "work_function_eV": {"the_layer_alone": 4.66, "with_it": 4.4}, "wavenumbers_cm-1": "76 163 164 333 607 633 1208 1574 1606 3303 3386 3418", "to_the_nearest_spectators_Å": ["H4–Cl(l) 2.59", "H3–Cl(l) 3.06", "H2–Al(l) 3.32"], "structure_Å": "N1 0.00 0.00 2.07; H2 0.20 0.94 2.42; H3 -0.90 -0.30 2.47; H4 0.71 -0.62 2.47; Co(s) -0.02 0.00 0.01; Cl(l) 2.68 -1.92 3.55; Cl(l) -2.73 1.90 3.54; Al(l) 2.36 3.36 1.74"}, "run_times": ["a search for a fragment's layers with the learned potential PET-MAD (84 atoms): 1,362 s on 16 vCPUs (AMD EPYC).", "anneals by molecular dynamics, and relaxations with a learned potential, and not DFT (76 atoms): 79 s on one shared H100.", "relaxations with a learned potential, and not DFT, 2 runs (76 to 80 atoms): 1 s each on one shared H100.", "rev-vdW-DF2 relaxation of a slab in our DFT code, 8 runs (76 to 80 atoms): 34 to 231 s each on 16 vCPUs (AMD EPYC, Intel Xeon).", "rev-vdW-DF2 single point on a slab in our DFT code, with a search for lower electronic states, 3 runs (76 to 80 atoms): 43 to 1,458 s each on 16 vCPUs (AMD EPYC, Intel Xeon).", "a search for a fragment's poses with the learned potential PET-MAD (68 atoms): 87 s on 16 vCPUs (AMD EPYC).", "a search for a fragment's poses among spectators with the learned potential PET-MAD (80 atoms): 458 s on 16 vCPUs (Intel Xeon).", "r²SCAN+rVV10 single point on a slab in our DFT code, with a search for lower electronic states, 2 runs (76 to 80 atoms): 124 to 216 s each on 16 vCPUs (AMD EPYC, Intel Xeon).", "optB88-vdW single point on a slab in our DFT code, with a search for lower electronic states, 2 runs (76 to 80 atoms): 39 to 55 s each on 16 vCPUs (AMD EPYC, Intel Xeon).", "RPBE single point on a slab in our DFT code, with a search for lower electronic states, 2 runs (76 to 80 atoms): 38 to 39 s each on 16 vCPUs (AMD EPYC).", "rev-vdW-DF2 force constants of an adsorbate by finite differences in our DFT code (80 atoms): 543 s on 16 vCPUs (Intel Xeon)."]}